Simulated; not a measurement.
{"formula": "Tl2UO2F4", "space_group": "C2/m", "property": "electric field gradients and quadrupole couplings", "method": {"name": "r²SCAN+rVV10", "program": "dft", "known_error": "In our tests on 74 crystals, 83 quadrupole couplings of various elements lay typically 10% from the measured ones, and within 25% four times in five, though small ones can be far off."}, "notes": ["The gradients are for atoms at rest. Vzz is the tensor's principal value of largest size. A coupling is the size of eQVzz/h, for the isotope's tabulated quadrupole moment Q (Stone, IAEA, INDC(NDS)-0833, 2021). The gradients are calculated with harder PAW data than usual, which can change the gradients at elements other than U by about a tenth.", "Spin–orbit coupling is left out, which can move the gradients at and beside Tl and U. In our tests it moved some heavy elements' by next to nothing, and Bi's in Bi₂Se₃ by over half.", "The remaining notes are on the crystal's structure and ground state.", "Where empty 5f levels set the gap, that in r²SCAN+rVV10 can be far narrower than a hybrid functional's, and we haven't tested it against measurement.", "With spin–orbit coupling a gap in r²SCAN+rVV10 is usually too narrow, so it needn't be nearer the real one than the gap without."], "caution": "Some of these results are doubtful; see the notes after them.", "values": {"sites": {"Tl": {"Vzz_1e21_V_per_m2": -4.7, "asymmetry": 0.1}, "U": {"Vzz_1e21_V_per_m2": 80.1, "asymmetry": 0.47, "Vzz_axis": "towards a neighbouring O"}, "O": {"Vzz_1e21_V_per_m2": 1.43, "asymmetry": 0.24, "isotope": "17O", "quadrupole_coupling_size_MHz": 0.883, "highest_NQR_line_MHz": 0.262}, "F": {"Vzz_1e21_V_per_m2": 3.99, "asymmetry": 0.96}}}, "structure": {"cell": {"a": 10.413, "b": 6.322, "c": 4.732, "beta": 92.18}, "sites": [["Tl", "4i", 0.3363, 0, 0.6702], ["U", "2a", 0, 0, 0], ["O", "4i", 0.14, 0, 0.2416], ["F", "8j", 0.0896, 0.2565, 0.7644]], "relaxed_in": "r²SCAN+rVV10", "starting_structure": "a calculated one, made by putting other elements into a structure from the Materials Project or the Crystallography Open Database and relaxing it with the learned potential PET-OMat"}, "ground_state": {"method": "r²SCAN+rVV10", "program": "dft", "energy_above_hull_meV_per_atom": 0, "magnetic_order": "none"}, "notes_on_the_results": {"notes": ["Where the asymmetry is near 1, Vzz's sign and axis say little."]}, "run_times": {"this_property": ["r²SCAN+rVV10 single point with electric field gradients (9 atoms, 252 k-points, 800 eV cutoff): 68 s on 4 vCPUs (Intel Xeon)."]}}